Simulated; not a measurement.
{"property": "core-level binding energies and their shifts (XPS)", "surface": "α-cristobalite SiO₂(101) with 2.4 OSiMe₃ and 2.4 OH per nm²", "species": "HCOOH (formic acid), after a reaction on the surface. It has become C2H5O2 (with CH3 from the slab, bonded to the surface's Si). Within the slab 1 Si–C bond opened.", "structure_from": "r²SCAN+rVV10 in our DFT code relaxed it, after a search with a learned potential. That search was for the whole adsorbate and met this product on the way, so other products may lie lower, and the barrier to it wasn't calculated. In that functional it lies at -1.55 eV from the clean slab and the free adsorbate.", "series": ["Core levels of the products of the adsorption of the carboxylic acids, RCOOH, on α-cristobalite SiO₂(101) with 2.4 OSiMe₃ and 2.4 OH per nm², changing the group R", "Core levels of the products of the adsorption of HCOOH on the metals, nitrides and oxides that meet in selective deposition, changing the surface", "Core levels of the products of the adsorption of HCOOH on α-cristobalite SiO₂(101), changing how the surface is ended"], "slab": "The slab was cut from the bulk crystal, with two sheets of tetrahedra. Its lowest layers are held at the bulk's places, and their cut bonds are capped with H. Its top was annealed with the learned potential PET-MAD-S 1.6, and r²SCAN+rVV10 then chose among several forms. SiMe₃ took the place of H in half of the silanols. Here its cell has 66 O, 36 Si, 50 H and 13 C in all, on 1.63 nm², which makes 0.61 of the added species per nm². The groups are crowded, and this is one of several ways to place them.", "definition": "A binding energy is the energy that takes one electron out of that atom's core shell, with the other electrons relaxed and the nuclei held, as in the main line of an X-ray photoelectron spectrum (XPS). It counts from the clean face's vacuum level, with the substrate's own lines held where they are on the clean face, as spectra are aligned in practice. A measured spectrum counts from the sample's Fermi level, and so lies several eV lower, so it's the distances between the lines here, the substrate's included, that compare with one. A shift is this line less the other, so that a positive one is a higher binding energy. Its initial-state part is the change in the depth of the shell's Kohn–Sham level without a hole, and its final-state part is the rest, which is negative where the hole is better screened. Satellites, multiplets and vibrations are left out.", "method": "Plane-wave PAW DFT in VASP 6.6.1, in r²SCAN, HSE06 and PBEsol, all on that one structure, with a cutoff of 450 eV, real-space projectors, Gaussian smearing of 0.05 eV, the Γ point, and the Coulomb kernel cut off across the vacuum. The PAW files are O, Si_GW, H and C. Each energy is the difference of two self-consistent total energies, with and without the hole (ΔSCF). The hole is spherical and has no spin, and the rest of the core is frozen. The runs have no spin. The electron leaves the slab. Our own classical correction turns the thin slab, with a hole in every cell, into a thick solid with one hole. It treats the hole as a charge in a layered dielectric (after Komsa and Pasquarello, Phys. Rev. Lett. 110, 095505, 2013), whose permittivity is the slab's own answer to a field in r²SCAN. With a hole the bands' fillings are held, with few or no empty bands, so VASP's warnings of too few bands and of their order are expected. The energy is minimised until a step gains under 3 meV, or for at most 16 steps (twice, if those still gain over 30), in PBEsol from the ground state's orbitals, and then in each other functional from the last one's. That aims at the state which grows out of the ground state, though where the hole pulls an empty level down, electrons can drift into it. Charges are Bader's, from critic2, and count the hole's own. They're only a rough guide to a shift, since a hole makes its atom's basin swell, and the border between two atoms of one element moves easily. So a species' gain of Bader electrons overstates what the hole draws from the slab, most of all where its atom is bonded to the surface. A bond here is a distance within about 0.4 Å of the sum of two covalent radii.", "scale": "The calculation gives only differences, so each functional is made to match one measured line of each element, which no shift depends on: O 1s at 539.9 eV in H2O gas (as given by Ozaki et al., 2016); C 1s at 290.84 eV in CH4 gas (as given by Wang and Chong, 2025); Si 2p3/2 at 107.1 eV in SiH4 gas (our estimate from the 107.3 eV that Ozaki et al., 2016 give for Si 2p, which we take for the doublet's centre).", "known_errors": "Our lab check was on OH, water and small molecules on oxides, half of them on TiO₂. r²SCAN missed 14 measured shifts between two lines of one element in one sample by 0.30 eV on average, or 11% of their mean size (HSE06 by 0.31 eV and PBEsol by 0.29 eV), and by 1.1 at most, and had the right sign in 14 of the 14 of 0.2 eV or more. It missed 4 distances between lines of unlike elements by 0.34 eV on average, or 0.16% (HSE06 by 0.26 eV and PBEsol by 0.53 eV), and by 0.5 at most. That met our own marks. It had no case like this one, with such a species on this sort of substrate, so these values' errors may be larger. On the molecules by which we chose the PAW files, r²SCAN's shifts differed on average from those of all-electron PySCF, whose whole core relaxes, by 0.03 eV for O (2%; 8 molecules; 0.05 eV in the final-state part alone), 0.05 eV for C (1%; 10 molecules; 0.03 eV in the final-state part alone) and 0.18 eV for Si (7%; 6 molecules; 0.11 eV in the final-state part alone). In tests on a few insulators and semiconductors, a line moved by 0.03 eV on average and 0.16 at most with the holes twice as far apart, at the same coverage (21 holes, in PBEsol); by 0.03 eV on average and 0.10 at most with a thicker slab (9 holes, in PBEsol); by 0.01 eV on average and 0.08 at most with a finer k-mesh (15 holes, in PBEsol); by 0.03 eV on average and 0.13 at most with a cutoff of 600 eV and exact projectors (9 holes, in r²SCAN). Between our thin slabs of one compound, the distance of the substrate's own lines from each other varies by up to about 0.4 eV (0.7 in SrTiO₃). No shift of a surface species from a free molecule was checked against measurements, and such a one also has the error of the face's vacuum level. The lines are for this coverage, and include the field of the species in the other cells. In three PBEsol tests outside metals, a quarter of the coverage moved a line by 0.14 to 0.37 eV, or 14 to 27% of the species' change to the vacuum level. A line also depends on its structure: bonds 0.02 Å shorter moved one molecule's Hf 4f by 0.22 eV.", "substrate": {"about": "Its own lines are of a hole on one atom near the clean slab's middle, which is only 7 Å under its outermost atoms, moved by their initial-state shifts to the mean of that element's atoms there.", "binding_energy_eV": {"Si 2p3/2": {"r²SCAN": 107.84, "HSE06": 107.87, "PBEsol": 107.58}, "O 1s": {"r²SCAN": 537.27, "HSE06": 537.23, "PBEsol": 537.22}}, "electronic_permittivity_in_the_slab's_middle_in_r²SCAN": 2.2, "change_of_the_vacuum_level_from_the_clean_face's_in_r²SCAN_eV": 0.06}, "lines": [{"line": "O 1s", "atom": "O1", "which_is": "O in CH2O2, bonded to C, and to Si of the surface", "atoms_like_it_with_itself": 1, "bond_lengths_ang": {"C": [1.44], "surface Si": [1.66]}, "hydrogen_bonds": ["accepted from O, 1.76 Å from the H"], "height_over_the_clean_face's_outermost_heavy_atom_ang": -1.7, "binding_energy_eV": {"r²SCAN": 537.01, "HSE06": 536.98, "PBEsol": 537.06}, "shifts": [{"from": "the substrate's own line", "eV": {"r²SCAN": -0.26, "HSE06": -0.25, "PBEsol": -0.16}, "initial-state_part_in_r²SCAN_eV": -0.04, "final-state_part_in_r²SCAN_eV": -0.22}, {"from": "free HCOOH's O bonded to C", "eV": {"HSE06": -1.89, "PBEsol": -1.9}, "initial-state_part_in_r²SCAN_eV": -0.2, "final-state_part_in_r²SCAN_eV": -1.67}], "in_r²SCAN": {"bader_charge_without_and_with_the_hole_e": [-1.39, -0.8], "species'_gain_of_bader_electrons_with_the_hole": 0.35, "correction_for_the_hole's_images_already_included_eV": 2.18}}, {"line": "C 1s", "atom": "C2", "which_is": "C in CH2O2, bonded to H and 2 O, and to C of the surface", "atoms_like_it_with_itself": 1, "bond_lengths_ang": {"H": [1.1], "O": [1.4, 1.44], "surface C": [1.51]}, "height_over_the_clean_face's_outermost_heavy_atom_ang": -0.7, "binding_energy_eV": {"r²SCAN": 292.91, "HSE06": 292.99, "PBEsol": 292.83}, "shifts": [{"from": "free HCOOH's C bonded to H and 2 O", "eV": {"r²SCAN": -2.81, "HSE06": -2.93, "PBEsol": -2.76}, "initial-state_part_in_r²SCAN_eV": -1.01, "final-state_part_in_r²SCAN_eV": -1.8}], "in_r²SCAN": {"bader_charge_without_and_with_the_hole_e": [1.04, -0.05], "species'_gain_of_bader_electrons_with_the_hole": 0.64, "correction_for_the_hole's_images_already_included_eV": 2.21}}, {"line": "O 1s", "atom": "O3", "which_is": "O in CH2O2, bonded to H and C", "atoms_like_it_with_itself": 1, "bond_lengths_ang": {"H": [0.97], "C": [1.4]}, "hydrogen_bonds": ["donated to O, 2.17 Å from the H"], "height_over_the_clean_face's_outermost_heavy_atom_ang": -0.4, "binding_energy_eV": {"r²SCAN": 537.66, "HSE06": 537.65, "PBEsol": 537.64}, "shifts": [{"from": "the substrate's own line", "eV": {"r²SCAN": 0.39, "HSE06": 0.42, "PBEsol": 0.42}, "initial-state_part_in_r²SCAN_eV": -0.09, "final-state_part_in_r²SCAN_eV": 0.48}, {"from": "free HCOOH's O bonded to H and C", "eV": {"r²SCAN": -3.1, "HSE06": -3.1, "PBEsol": -3.13}, "initial-state_part_in_r²SCAN_eV": -1.86, "final-state_part_in_r²SCAN_eV": -1.24}], "in_r²SCAN": {"bader_charge_without_and_with_the_hole_e": [-1.19, -0.72], "species'_gain_of_bader_electrons_with_the_hole": 0.31, "correction_for_the_hole's_images_already_included_eV": 2.21}}, {"line": "Si 2p3/2", "atom": "Si4", "which_is": "surface Si bonded to O and 2 C, and to O of the species", "atoms_like_it_with_itself": 1, "bond_lengths_ang": {"O": [1.63], "C": [1.85, 1.86], "species O": [1.66]}, "height_over_the_clean_face's_outermost_heavy_atom_ang": -1.3, "binding_energy_eV": {"r²SCAN": 106.55, "HSE06": 106.57, "PBEsol": 106.44}, "shifts": [{"from": "the substrate's own line", "eV": {"r²SCAN": -1.29, "HSE06": -1.29, "PBEsol": -1.15}, "initial-state_part_in_r²SCAN_eV": -1.13, "final-state_part_in_r²SCAN_eV": -0.16}], "in_r²SCAN": {"bader_charge_without_and_with_the_hole_e": [3.01, 2.6], "correction_for_the_hole's_images_already_included_eV": 2.19}}, {"line": "C 1s", "atom": "C5", "which_is": "surface C bonded to 3 H, and to C of the species", "atoms_like_it_with_itself": 1, "bond_lengths_ang": {"H": [1.09, 1.09, 1.09], "species C": [1.51]}, "height_over_the_clean_face's_outermost_heavy_atom_ang": -1.4, "binding_energy_eV": {"r²SCAN": 289.45, "HSE06": 289.46, "PBEsol": 289.4}, "in_r²SCAN": {"bader_charge_without_and_with_the_hole_e": [0.04, -1.1], "correction_for_the_hole's_images_already_included_eV": 2.18}}], "agreement_of_the_functionals": {"shifts_whose_sign_they_agree_on": 6, "shifts_whose_sign_they_disagree_on": 0, "their_mean_span": "0.08 eV, or 5% of the shifts' mean size"}, "clean_face's_top_atoms'_binding_energies_in_r²SCAN_eV": ["C bonded to 3 H and Si, 0.0 Å deep: 289.00", "Si bonded to O and 3 C, 1.4 Å deep: 105.70", "O bonded to H and Si, 3.3 Å deep: 537.76", "Si bonded to 4 O, 4.9 Å deep: 107.86", "O bonded to 2 Si, 2.7 Å deep: 536.72", "C bonded to 3 H and Si, 0.8 Å deep: 288.84", "C bonded to 3 H and Si, 1.9 Å deep: 288.60", "Si bonded to 4 O, 4.3 Å deep: 107.73"], "structure": {"about": "In Å, with z along the outward normal. The atoms with lines are numbered, and the rest of the species and the slab's nearest atoms follow.", "cell_ang": [[12.857, 0.0, 0.0], [-2.052, 12.692, 0.0], [0.0, 0.0, 23.0]], "atoms": ["O1 0.00 0.00 0.00", "C2 -0.61 -0.88 0.95", "O3 0.31 -1.85 1.34", "Si4 0.25 1.60 0.35", "C5 -1.87 -1.45 0.34", "H 0.57 -2.34 0.54", "H -0.84 -0.32 1.87", "H -1.62 -2.05 -0.54", "H -2.37 -2.10 1.06", "H -2.54 -0.65 0.03", "O 0.94 2.16 -1.02", "H 0.68 -1.07 -1.22", "C 1.43 1.81 1.76", "C -1.36 2.43 0.76", "O 1.04 -1.92 -1.53", "H -0.87 -4.27 0.89", "H 1.60 2.88 1.94", "H 1.01 1.39 2.68", "H -1.28 2.97 1.71", "H -1.64 3.15 -0.01", "H -2.17 1.70 0.84", "H 2.39 1.34 1.58", "H -0.25 -4.43 -0.75", "H 2.95 -0.89 1.40", "C -0.94 -4.87 -0.02", "H -3.75 -3.48 1.87", "Si 1.19 2.52 -2.56", "H 3.48 1.75 -0.50", "H -1.95 -4.77 -0.42", "O -1.95 -0.62 -3.05", "H -0.34 5.01 0.99"]}, "run_times": ["the ground state of a slab in VASP, in PBEsol and then r²SCAN and then HSE06, with its answer to a field (165 atoms): 1,999 s on 16 vCPUs (Intel Xeon).", "a core hole of a slab in VASP, in PBEsol and then r²SCAN and then HSE06, 5 runs (165 atoms): 943 to 1,061 s each on 16 vCPUs (AMD EPYC, Intel Xeon)."]}